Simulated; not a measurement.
{"formula": "CoSO4", "space_group": "I-4", "property": "altermagnetism and spin splitting", "method": {"name": "r²SCAN+U (U = 2.3 eV on Co)", "program": "dft", "known_error": "Its classing of a given order agreed with a second analysis for all 137 antiferromagnets in our tests, so it is as sure as the calculated order and structure."}, "notes": ["The remaining notes are on the crystal's structure and ground state.", "In our tests on oxides, the gap in r²SCAN with a U missed measured ones by 0.5 eV on average, and was about as often too wide as too narrow.", "r²SCAN+U can choose the wrong magnetic order, or give one to a crystal that really has none."], "values": {"is_altermagnet": false, "largest_spin_moment_within_a_sphere_μB": 2.54}, "measured": ["Measured on CoSO4 (β, Pnma): ordered moment 3.84 μB (for Co, 4.2 K, neutron diffraction).", "Measured on CoSO4 (Pnma): ordered moment 3.22 μB (for Co, 4.2 K, neutron diffraction)."], "structure": {"cell": {"a": 5.022, "c": 7.3}, "sites": [["Co", "2a", 0, 0, 0], ["S", "2c", 0, 0.5, 0.25], ["O", "8g", 0.1958, 0.3549, 0.364]], "relaxed_in": "r²SCAN+U (U = 2.3 eV on Co)", "starting_structure": "a calculated one from the Open Quantum Materials Database"}, "ground_state": {"method": "r²SCAN+U", "program": "dft", "energy_above_hull_meV_per_atom": 49, "magnetic_order": "antiferromagnetic"}, "notes_on_the_results": {"notes": ["In the calculated order, spins are parallel out to 5.02 Å, and opposed in all of the Co–Co pairs at 5.09 Å and in none at 7.10 Å. The real crystal's pattern can be another.", "It isn't an altermagnet, since a translation takes one spin's atoms to the other's, which makes the two spins' bands the same at every k-point. None of the orders that were searched is one.", "The remaining notes are on the crystal's structure and ground state.", "The crystal lies 49 meV per atom above another structure of this formula, one from the Materials Project in space group Cmcm."]}}